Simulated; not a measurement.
{"formula": "EuCu5", "space_group": "P6/mmm", "property": "magnetic moments under pressure", "method": {"name": "r²SCAN, from cells of slightly less and more volume with the shape and atoms relaxed, at 0 K", "program": "dft", "known_error": "In our tests of r²SCAN on three strongly magnetic metals, the net moment's fall with pressure was within 12% of the measured one in two of them, but three times too small in YFe₂, and in 29 crystals whose d ln m/d ln V was 1 or more, another meta-GGA found no magnetic order in half, and typically differed by a factor of two in the rest."}, "notes": ["The remaining notes are on the crystal's structure and ground state.", "r²SCAN puts Eu's filled 4f levels too high, which narrows the gap of a compound of divalent Eu or closes it, and its volume can be 5% too small. It also binds trivalent Eu too weakly, by about 0.6 eV for each Eu atom beyond its usual error, in our test against measurement.", "r²SCAN can choose the wrong magnetic order in a metal."], "structure": {"cell": {"a": 5.113, "c": 4.014}, "sites": [["Eu", "1a", 0, 0, 0], ["Cu", "2c", "1/3", "2/3", 0], ["Cu", "3g", 0.5, 0, 0.5]], "relaxed_in": "r²SCAN", "starting_structure": "a calculated one from the Materials Project"}, "values": {"log_moment_slope_with_log_volume": 0.07, "hydrostatic_bulk_modulus_GPa": 101}, "ground_state": {"method": "r²SCAN", "program": "dft", "energy_above_hull_meV_per_atom": 0, "magnetic_order": "ferromagnetic"}, "notes_on_the_results": {"notes": ["With 2% less and more volume (steps of 0.02 in ln V), and the shape and atoms relaxed, in the same magnetic order, the pressure changes by +2.12 and −1.92 GPa, which is a bulk modulus of 101 GPa. Each 1% of volume changes a by 0.39% and c by 0.22%.", "The integral of the spin density's size, which is 1.22 μB per atom, changes by −0.16% when squeezed and by +0.11% when stretched, so d ln m/d ln V is 0.07. The net moment changes by −0.011 and +0.007 μB per formula unit."]}, "run_times": {"this_property": ["r²SCAN relaxation in a fixed cell, 7 runs (6 atoms, 1,200 k-points, spin-polarised, 1 step): 12 to 19 s each on 16 vCPUs, summing to 1.7 min."]}}